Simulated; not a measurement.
{"formula": "BaPtSeO6", "space_group": "P312", "property": "orbital make-up of the electronic states", "method": {"name": "r²SCAN, with Löwdin's projections of the states", "program": "our DFT code", "known_error": "In our tests on 61 crystals, our DFT code and VASP agreed within 0.05 eV on a centre and 1 point on a share nine times in ten, but another choice of orbitals often changes a share by 10 to 60% of itself, and typically moves a centre by 0.1 eV, or by 0.3 for an early metal's d and 0.7 for a metal's p."}, "notes": ["Our DFT code projects the states on free atoms' orbitals, made orthogonal by Löwdin's method, and our own script averages over energy, so counts and shares are approximate.", "A shell's centre is the mean energy of the middle 80% of its filled states, over all its element's atoms, and its marks are the means around their 10% and 90% points. Its count includes its share of the bonds, so a formally empty shell has one too.", "What a shell has below the lowest energy that is counted, as in the 2s bands of N, O and F, is left out, so its count can be short.", "Energies are from the valence-band top, and states are counted down to −12 eV, or −17 for Ba 5p. A shell may have gaps between its marks, so its centre is a mean and needn't be a level. Weight in a distant band can pull a mark far out, and the centre too.", "The shares of the highest filled and the lowest empty state are means over any states that are degenerate with them. Those within 0.3 eV can differ, since a flatter band nearby can outweigh that state.", "The rest of the states lies in shells that aren't named, such as most elements' outer s, or in no orbital, as between the atoms. Most metals' empty p shells aren't projected on, so their neighbours' counts and shares take in part of that weight.", "The empty d shell of Ba is projected on for the shares, and not for the counts.", "The d shell of Ba is wide enough to take in part of the neighbours' states, so its weight in the filled states can be too high.", "These states are calculated without spin–orbit coupling, which would split Ba 5p, Pt 5d and Se 4p.", "The remaining notes are on the crystal's structure and ground state.", "In our tests on compounds of Rh, Ir, Pd, Pt or Au with oxygen or a halogen, the gap in r²SCAN was typically 30 to 50% narrower than HSE06's, which may itself be too wide.", "With spin–orbit coupling a gap in r²SCAN is usually too narrow, so it needn't be nearer the real one than the gap without."], "structure": {"cell": {"a": 5.087, "c": 5.807}, "sites": [["Ba", "1a", 0, 0, 0], ["Pt", "1d", "1/3", "2/3", 0.5], ["Se", "1f", "2/3", "1/3", 0.5], ["O", "6l", 0.3854, 0.027, 0.679]], "relaxed_in": "r²SCAN", "starting_structure": "a calculated one from the Alexandria database"}, "values": {"filled_shells": {"Ba 5p": {"electrons_per_atom": 5.9, "centre_eV": -10.91, "lower_mark_eV": -11.4, "upper_mark_eV": -9.3}, "Pt 5d": {"electrons_per_atom": 7.6, "centre_eV": -3.51, "lower_mark_eV": -6.8, "upper_mark_eV": -0.2}, "Se 4p": {"electrons_per_atom": 1.5, "centre_eV": -6.82, "lower_mark_eV": -7.7, "upper_mark_eV": -3.6}, "O 2p": {"electrons_per_atom": 4.8, "centre_eV": -3.31, "lower_mark_eV": -6.8, "upper_mark_eV": -0.9}}, "shares_within_0.3_eV_of_the_valence_band_top_percent": {"O 2p": 61, "Pt 5d": 36, "Se 4p": 1, "Ba 5d": 1, "the rest": 2}, "shares_within_0.3_eV_of_the_conduction_band_bottom_percent": {"Pt 5d": 40, "O 2p": 39, "Ba 5d": 3, "Se 4p": 3, "the rest": 15}, "shares_of_the_highest_filled_state_percent": {"O 2p": 61, "Pt 5d": 36, "Se 4p": 1, "the rest": 1}, "shares_of_the_lowest_empty_state_percent": {"Pt 5d": 36, "O 2p": 36, "Ba 5d": 6, "Se 4p": 3, "the rest": 19}}, "ground_state": {"method": "r²SCAN", "program": "our DFT code", "energy_above_hull_meV_per_atom": 122, "magnetic_order": "none"}, "notes_on_the_results": {"notes": ["The highest energy at which Ba 5p holds most of the states is −10.25 eV, and the next band begins 2.35 eV above that."]}, "run_times": {"this_property": ["Our DFT code, r²SCAN single point with density of states, 2 runs (9 atoms, 180 k-points, 1,690-point k-mesh for the density of states): 13 to 15 s each on 16 vCPUs (AMD EPYC).", "Of these, the runs added for the analysis of the shells (methods run: r²SCAN) used 3.5 vCPU-minutes.", "Of these, the runs added for the analysis of the band edges (methods run: r²SCAN) used 4.0 vCPU-minutes.", "A calculation may also rest on runs that weren't added for it."]}}